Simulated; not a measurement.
{"formula": "Ni5Cu7", "space_group": "C2/m", "property": "magnetic ground state among collinear orders", "method": {"name": "r²SCAN", "program": "dft", "known_error": "On metals of V to Ni other than oxides and halides in our tests, it told rightly whether a magnet has a net moment or is an antiferromagnet in 82 of 96, made strong magnets' net moments 14% too large on average, and gave moments to 13 of 22 that have no magnetic order. Its competing phases and elements may have used any of our builds. Put on one zero, their energies agreed within 0.13 meV per atom in nine of ten, but about one magnetic run in fifty ended in another state."}, "notes": ["The moments are spins alone, and a site's is that within a sphere whose radius is about 0.4 of its atom's shortest bond.", "A label such as Ni1 counts that element's sites, in the structure's order.", "Plain r²SCAN's moments in the antiferromagnetic metals that we tested were about right where the measured ones are large, but 1 to 2 μB too high where those are about 2 μB or less. Plain r²SCAN also gives moments, small or large, to many metals that have no magnetic order."], "caution": "Some of these results are doubtful; see the notes after them.", "values": {"magnetic_order": "antiferromagnetic", "kind_of_order_is_decided_in_this_method": false, "net_moment_μB_per_formula_unit": 0.0, "site_moments_μB": {"Ni1": [0.26, -0.26], "Ni2": [0.55, -0.55], "Ni3": [0.47, -0.47]}, "list_of_orders": [{"order": "the ground state's order (spins opposed in none of the Ni1–Ni1 pairs at 3.52 Å, all of the Ni2–Ni2 pairs at 3.60 Å, none of the Ni1–Ni3 pairs at 4.31 Å, all at 4.35 Å, all of the Ni3–Ni3 pairs at 4.38 Å and half at 4.99 Å)", "energy_meV_per_magnetic_atom": -4.0}, {"order": "spins opposed in all of the Ni2–Ni2 pairs at 3.60 Å, none of the Ni3–Ni3 pairs at 4.38 Å and all at 4.99 Å (0.5 μB on only 4/5 of the Ni)", "energy_meV_per_magnetic_atom": -3.2}, {"order": "parallel spins (0.4 μB on only 4/5 of the Ni)", "energy_meV_per_magnetic_atom": 0}]}, "structure": {"cell": {"a": 10.601, "b": 3.519, "c": 7.902, "beta": 116.66}, "sites": [["Ni", "2a", 0, 0, 0], ["Ni", "4i", 0.1711, 0, 0.5034], ["Ni", "4i", 0.2488, 0, 0.2528], ["Cu", "2d", 0, 0.5, 0.5], ["Cu", "4i", 0.0831, 0, 0.748], ["Cu", "4i", 0.3333, 0, 0.9994], ["Cu", "4i", 0.4165, 0, 0.7502]], "relaxed_in": "r²SCAN", "starting_structure": "a calculated one from the Alexandria database"}, "ground_state": {"method": "r²SCAN", "program": "dft", "energy_above_hull_meV_per_atom": 48}, "notes_on_the_results": {"notes": ["By their coarse meshes of k-points, the list's energies can be several meV off.", "Another structure of this formula, one from Alexandria in space group Cmmm, lies 7 meV per atom below the crystal.", "The magnetic order is undecided, since the lowest states are too close to rank with confidence. One of them has a net moment of 1.8 μB per formula unit, and the values are for another. Spins are parallel out to 3.52 Å, and opposed in all of the Ni2–Ni2 pairs at 3.60 Å and in none of the Ni3–Ni3 pairs at 4.27 Å. That leaves out the Ni atoms with smaller moments.", "This is the lowest state found from 26 collinear starts. The list's distances and energies, per magnetic atom, are from rougher runs with fewer k-points, on the structure relaxed from parallel spins. With the full k-points, and relaxed only where that promised a gain, this state lies 3.5 meV per magnetic atom below parallel spins. Relaxing this order promised next to no gain, so its structure is the one to which the parallel start relaxed. The list leaves out further states, from +3.2 up. The atoms that count as magnetic here are 4/5 of the Ni."]}}